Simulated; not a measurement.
{"formula": "Li2GeBr4", "space_group": "Fdd2", "property": "effective masses", "method": {"name": "r²SCAN+rVV10 without spin–orbit coupling or phonons, as the bare bands' conductivity masses, averaged over each edge's carriers at 300 K", "program": "The DFT code and BoltzTraP2 26.3.1", "known_error": "In our tests against HSE06 with spin–orbit coupling, r²SCAN's mean masses were 8% off for the electrons of 12 semiconductors and 13% off for the holes of nine, which were mostly too light."}, "notes": ["A carrier's mass is the harmonic mean over directions.", "The distance to the next band is the least at one k-point, among the states within 0.1 eV of the edge.", "Coordinates of k are in the reciprocal axes of the conventional cell.", "The remaining notes are on the crystal's structure and ground state.", "The gap of a halide in r²SCAN+rVV10 is typically 25 to 35% too narrow, by our tests."], "values": {"electron_mass_mₑ": 0.63, "electron_masses_by_direction_mₑ": {"along b": 0.41, "along a": 0.72, "along c": 1.1}, "electron_density_of_states_mass_mₑ": 0.99, "effective_density_of_conduction_states_at_300_K_per_cm3": 2.5e+19, "conduction_bottom_at": "near k = (0.71, 0, 0)", "distance_to_the_next_conduction_band_eV": 0.05, "hole_mass_mₑ": 1.3, "hole_masses_by_direction_mₑ": {"along c": 0.92, "along b": 1.6, "along a": 1.7}, "hole_density_of_states_mass_mₑ": 2.0, "effective_density_of_valence_states_at_300_K_per_cm3": 7e+19, "valence_top_at": "near k = (0, 0, 0.52)", "distance_to_the_next_valence_band_eV": 0.75}, "structure": {"cell": {"a": 13.018, "b": 14.02, "c": 7.661}, "sites": [["Li", "16b", 0.0245, 0.2308, 0], ["Ge", "8a", 0, 0, 0.2359], ["Br", "16b", 0.1141, 0.3321, 0.7535], ["Br", "16b", 0.1179, 0.3259, 0.2583]], "relaxed_in": "r²SCAN+rVV10", "starting_structure": "a calculated one from the Alexandria database"}, "ground_state": {"method": "r²SCAN+rVV10", "program": "dft", "energy_above_hull_meV_per_atom": 26, "magnetic_order": "none"}, "run_times": {"this_property": ["r²SCAN+rVV10 single point with band energies, 6 runs (14 atoms, 3×3×3 k-mesh): from 8 s (bands at 40 k-points) to 29 s (bands at 320 k-points) on 16 vCPUs (Intel Xeon), summing to 1.7 min.", "r²SCAN+rVV10 single point with band energies (14 atoms, 3×3×3 k-mesh, bands at 2 k-points): 8 s on 4 vCPUs (Intel Xeon).", "BoltzTraP2, band interpolation and Boltzmann transport (14 atoms, 4 bands, 467 irreducible k-points): 17 s on 4 vCPUs (AMD EPYC).", "Together these used 29 vCPU-minutes."]}}